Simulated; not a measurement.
{"formula": "GaVSe3", "space_group": "Pnma", "property": "band gap", "method": {"name": "HSE06, without phonons or spin–orbit coupling", "program": "dft", "known_error": "In our tests on 44 magnetic insulators of 3d metals, HSE06 missed the measured gap, mostly an edge of absorption, by 0.7 eV on average, and was usually too wide."}, "notes": ["HSE06 can open a false gap in a magnetic chalcogenide, pnictide or intermetallic compound of V, Cr, Fe, Co or Ni that is really a metal, or make a real gap far too wide: in one of our tests three times the measured one.", "Coordinates of k are in the reciprocal axes of the conventional cell.", "The remaining notes are on the crystal's structure and ground state.", "r²SCAN can choose the wrong magnetic order, or give one to a crystal that really has none."], "caution": "The crystal's structure or ground state is in some doubt; see the notes after the results.", "structure": {"cell": {"a": 10.257, "b": 3.702, "c": 12.777}, "sites": [["Ga", "4c", 0.2307, 0.25, 0.2044], ["V", "4c", 0.4021, 0.25, 0.8866], ["Se", "4c", 0.2699, 0.25, 0.3896], ["Se", "4c", 0.4144, 0.25, 0.6792], ["Se", "4c", 0.4207, 0.25, 0.0922]], "relaxed_in": "r²SCAN", "starting_structure": "a guess, made by putting other elements into another crystal's structure, and relaxing or resizing it with learned potentials"}, "values": {"band_gap_eV": 0.98, "gap_type": "indirect, but nearly direct", "valence_top_at": "Γ", "conduction_bottom_at": "zone-boundary point k = (0, 0, 0.5)", "least_direct_gap_eV": 1.0, "least_direct_gap_at": "Γ"}, "ground_state": {"method": "r²SCAN", "program": "dft", "energy_above_hull_meV_per_atom": 18, "band_gap_eV": 0.06, "magnetic_order": "antiferromagnetic", "kind_of_order_is_decided_in_this_method": false}, "notes_on_the_results": {"notes": ["At their nearest, the two edges' k-points lie 0.25 Å⁻¹ apart.", "The remaining notes are on the crystal's structure and ground state.", "The magnetic order is undecided, since the lowest states are too close to rank with confidence.", "Calculated moments can open a gap as narrow as this crystal's in one that is really a metal, as r²SCAN's do in TaSe₂, though a real gap may also be wider."]}, "run_times": {"this_property": ["HSE06 single point with band energies, 2 runs (20 atoms, 24 k-points, bands at 4 k-points, spin-polarised): 2.1 to 2.4 min each on 32 vCPUs (AMD EPYC).", "PBEsol+U single point, 2 runs (20 atoms, 6 k-points, spin-polarised): 12 to 20 s each on 4 vCPUs (AMD EPYC).", "PBEsol+U search for the lowest filling of the orbitals (20 atoms, 6 k-points, spin-polarised, light settings): 1.9 min on 4 vCPUs (AMD EPYC).", "Together these used 2.6 vCPU-hours."]}}